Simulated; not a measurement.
{"formula": "Ni3Bi2", "space_group": "P-3m1", "property": "band gap", "method": {"name": "HSE06, without phonons or spin–orbit coupling", "program": "dft", "known_error": "In our tests HSE06 closed several narrow gaps, of up to 0.3 eV, and an optical one of 0.75 eV. A zero can also be false where the real crystal has a lower symmetry."}, "structure": {"cell": {"a": 4.003, "c": 6.837}, "sites": [["Ni", "1a", 0, 0, 0], ["Ni", "2d", "1/3", "2/3", 0.1036], ["Bi", "2d", "1/3", "2/3", 0.7172]], "relaxed_in": "r²SCAN+rVV10", "starting_structure": "a calculated one from the Open Quantum Materials Database"}, "values": {"band_gap_eV": 0.0, "band_gap_with_spin_orbit_eV": null}, "ground_state": {"method": "r²SCAN+rVV10", "program": "dft", "energy_above_hull_meV_per_atom": 82, "band_gap_eV": 0.0, "band_gap_with_spin_orbit_eV": 0.0, "magnetic_order": "none"}, "notes_on_the_results": {"notes": ["HSE06 with spin–orbit coupling wasn't run, since so plain a metal would have no gap with it either."]}, "run_times": {"this_property": ["HSE06 single point with band energies (5 atoms, 196 k-points, bands at 7 k-points): 19 s on 16 vCPUs (Intel Xeon)."]}}